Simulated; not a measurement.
{"formula": "Ag3In", "space_group": "Pm-3m", "property": "Seebeck coefficient against doping and temperature", "of": {"carriers": "electrons"}, "method": {"name": "Boltzmann equation at a constant relaxation time, on r²SCAN's bands with spin–orbit coupling", "program": "The DFT code and BoltzTraP2 26.3.1", "known_error": "In our tests on six undoped semimetals at 300 K, it had the wrong sign in four, and missed the measured coefficients by 9 to 177 μV/K. In later tests with the DFT code on ScAs and WSi₂, whose bands overlap by over 1 eV, it had the right signs, and missed their small coefficients by up to 7 μV/K. Our only test on a doped crystal whose bands overlap by over 0.1 eV in r²SCAN was Cu₃SbSe₄, which is really a semiconductor, and there it missed measured coefficients by up to 340 μV/K."}, "notes": ["Each mass is that of one parabolic band with as many electrons and the same conductivity or Seebeck coefficient. Those are of the electrons alone, and count the undoped crystal's own among them.", "While one sign of carrier conducts, the coefficient depends on how the relaxation time changes with energy, and not on its length. The second set of values has scattering in proportion to the density of states, which in doped crystals missed measurements by more, nearly always falling short, and sometimes had the wrong sign. Among undoped semimetals it had the measured sign in CoSi, NbP, NbAs, TaAs and ScAs, but on r²SCAN's bands not in Fe₂VAl.", "Doping only moves the Fermi level in the static crystal's bands, which is crude at 10²¹ per cm³. Phonon drag and polarons are left out, and whether the crystal can be so doped or so heated isn't calculated.", "The remaining notes are on the crystal's structure and ground state.", "A real form can lie above another if it is made at high pressure or temperature. DFT can also misrank two forms, as r²SCAN puts rutile above anatase, and hcp Co above bcc."], "caution": "Some of these results are doubtful; see the notes after them.", "values": {"seebeck_coefficient_microvolt_per_K": null}, "structure": {"cell": {"a": 4.186}, "sites": [["Ag", "3c", 0, 0.5, 0.5], ["In", "1a", 0, 0, 0]], "relaxed_in": "r²SCAN", "starting_structure": "a measured one from the Crystallography Open Database"}, "ground_state": {"method": "r²SCAN", "program": "dft", "energy_above_hull_meV_per_atom": 13, "magnetic_order": "none"}, "notes_on_the_results": {"notes": ["The interpolation misses further points by about 20 meV, which is more than our check allows. So the figures are only a guide, and aren't counted as this crystal's values.", "The undoped crystal's own electrons and holes change the coefficient by 10 μV/K or more up to 10²¹ per cm³ at 300 K, up to 10²¹ at 600 K and up to 10²¹ at 900 K, and the second set's often at heavier doping and lower temperature too. Those values hang on the overlap, and on giving electrons and holes the same relaxation time. r²SCAN can close a real gap.", "The bands have an overlap of 4.99 eV, against an overlap of 5.22 eV without spin–orbit coupling. A narrow gap or an overlap can change much with the method, and these results with it.", "Within 0.3 eV of their bottom, the conduction bands have minima at a point near k = (0.5, 0.5, 0.2) (6 valleys). Here k is in the reciprocal axes of the conventional cell. Valleys with a barrier of under 15 meV between them count as one.", "BoltzTraP2 interpolated the bands from 657 k-points that symmetry leaves distinct, and misses further points in and around the overlap by about 20 meV.", "If the real crystal has a gap, even HSE06 may leave it too narrow or closed, since the structure was relaxed without one, which can move the bonds that set it.", "The undoped values hang on the overlap, and the coefficient above all on the assumption that electrons and holes have the same relaxation time.", "The highest power factor is sought among the dopings of 10¹⁷ to 10²¹ per cm³ that give the coefficient the carriers' own sign, and leave the Fermi level within 0.5 eV of the overlap. At 600 and 900 K it is still rising at one of those limits. At 300, 600 and 900 K its coefficient is under 100 μV/K in size, so the carriers' own conduction of heat would leave a poor thermoelectric.", "The remaining notes are on the crystal's structure and ground state.", "The crystal lies 13 meV per atom above another structure of this formula, one built by analogy with a form of Au₃In, in space group Pmmn."]}, "run_times": {"this_property": ["r²SCAN+SOC single point with band energies (4 atoms, 686 k-points, bands at 28 k-points): 25 s on 4 vCPUs (Intel Xeon).", "r²SCAN+SOC single point with band energies, 3 runs (4 atoms, 686 k-points): from 9 s (bands at 142 k-points) to 14 s (bands at 253 k-points) on 16 vCPUs (AMD EPYC), summing to 36 s.", "BoltzTraP2, band interpolation and Boltzmann transport (4 atoms, 8 bands, 657 irreducible k-points): 23 s on 4 vCPUs (Intel Xeon).", "BoltzTraP2, band interpolation and search for valleys (4 atoms, 8 bands, 657 irreducible k-points): 20 s on 4 vCPUs (Intel Xeon).", "Together these used 14 vCPU-minutes."]}}